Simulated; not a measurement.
{"material": "amorphous B₃₁Si₂₆Al₂₄Ti₁₉ oxide", "family": "silicate glasses and oxynitrides", "design": {"base": "Si", "second": "B", "second_percent": 31, "third": "Al", "third_percent": 24, "fourth": "Ti", "fourth_percent": 19, "nitrogen": 0}, "nominal_atomic_percent": {"Al": 8.81, "B": 11.38, "O": 63.3, "Si": 9.54, "Ti": 6.97}, "method": "One cell of this glass, which learned potentials quenched from the melt and DFT then relaxed. One cell's values scatter about the glass's. Springs kept the hot anions from pairing. So fast a quench leaves more disorder than a real glass has, and the composition may really crystallise or unmix. VASP then calculated the cells in r²SCAN+rVV10 at one k-point, without spin. A cell counts as relaxed if no force is over 0.15 eV/Å. A learned potential proposes how the ions follow a strain or a field, and directions in which it slides are pinned. That can leave one cell's modulus a fifth too high. The moduli are Voigt's averages, an upper bound. Neighbours are counted within 1.32 times the cation's usual distance to its three nearest anions, and their means are over the cations. The mean bond length averages each kind of bond's median. The formation energy is from the elements' crystals and molecules, whose runs had their own cutoff and k-meshes, with no correction. The electrons' responses are plain r²SCAN's. The spectrum is of independent electrons on a finer mesh, with the empty bands raised by HSE06's shift. Tauc's line is fitted where α is 30,000 to 200,000 per cm, and no gap is given where it ends well below the cells' lowest transitions. The index is at 633 nm, from ε∞ in a finite field, with that spectrum's dispersion.", "check_against_measurements": {"summary": "Against measurements on dense films and bulk glasses of oxides and oxynitrides, this method's mean error, and its root-mean-square error in a change, were: density 1% low and 5% (45 cases); Young's modulus 18% low and 21% (29 cases); index 1% high and 3% (34 cases); dielectric constant κ 3% low and 37% (76 cases); Tauc gap 13% low and 23% (31 cases, and 1 with no value). Over amorphous materials of all sorts, they were 1% high and 2% for 50 bond lengths, and 1% high and 13% for 53 coordination numbers. No formation energy or thermal conductivity was compared.", "properties": {"density": {"bar": "met", "least_change_taken_as_resolved": "12%"}, "Young's modulus": {"bar": "missed, with an error in a change of 21% (23% among films), against a bar of 11% and 64% for predicting no change", "least_change_taken_as_resolved": "26%"}, "refractive index": {"bar": "missed, with an error in a change of 4.1% among films, against a bar of 3.5% and 19% for predicting no change", "least_change_taken_as_resolved": "7%"}, "dielectric constant κ": {"bar": "missed, with an error in a change of 37% (45% among films), against a bar of 15% and 90% for predicting no change", "least_change_taken_as_resolved": "57%"}, "Tauc gap": {"bar": "missed, with an error in a change of 23%, against a bar of 9% and 39% for predicting no change", "least_change_taken_as_resolved": "26%"}, "mean bond length": {"bar": "missed, with an error in a change of 2.7% among films, against a bar of 2% and 22% for predicting no change", "least_change_taken_as_resolved": "4%"}, "mean coordination number": {"bar": "missed, with an error in a change of 13% (15% among films), against a bar of 10% and 69% for predicting no change", "least_change_taken_as_resolved": "17%"}}}, "atoms_in_the_cell": {"Al": 8, "B": 12, "O": 64, "Si": 10, "Ti": 7}, "density_g_per_cm3": 2.602, "youngs_modulus_gpa": 71.023, "mean_coordination": 3.892, "mean_bond_length_angstrom": 1.644, "formation_energy_ev_per_atom": -2.915, "bulk_modulus_gpa": 49.068, "shear_modulus_gpa": 28.211, "failures": [], "structure_from_the_learned_potential": {"cubic_cell_side_angstrom": 10.824, "positions_angstrom": {"Al": [[7.399, 4.753, 5.385], [4.144, 7.425, 6.603], [10.456, 2.959, 0.746], [7.972, 2.337, 9.948], [10.689, 2.306, 8.351], [8.226, 7.883, 4.933], [9.877, 8.504, 7.415], [10.229, 6.241, 5.594]], "B": [[3.126, 0.871, 2.331], [7.761, 9.626, 2.498], [2.838, 9.41, 8.127], [0.593, 10.779, 6.953], [3.885, 0.728, 9.028], [9.749, 0.587, 10.487], [5.594, 2.364, 8.358], [1.188, 5.402, 0.161], [4.443, 1.146, 0.419], [2.81, 10.253, 5.876], [3.657, 9.187, 2.431], [7.215, 1.261, 3.446]], "O": [[10.344, 10.354, 0.224], [2.193, 9.499, 4.823], [7.684, 0.052, 2.957], [10.524, 1.777, 10.178], [1.833, 8.618, 8.538], [0.586, 4.204, 0.149], [3.025, 10.338, 2.112], [0.746, 8.205, 2.855], [1.419, 6.077, 1.339], [7.103, 6.59, 0.255], [3.265, 10.36, 8.998], [1.892, 0.238, 6.671], [5.603, 5.867, 9.115], [3.9, 0.256, 5.445], [6.27, 1.302, 4.404], [4.101, 1.576, 1.666], [8.469, 3.363, 5.706], [4.094, 7.075, 4.785], [9.594, 7.726, 0.717], [6.612, 2.093, 7.17], [6.432, 10.252, 6.38], [5.316, 8.313, 10.383], [5.795, 6.708, 2.711], [10.655, 2.284, 2.291], [0.782, 3.371, 7.346], [8.458, 6.099, 5.245], [4.773, 1.151, 8.083], [8.465, 5.514, 2.412], [7.13, 9.61, 8.826], [2.216, 1.529, 3.055], [3.698, 1.496, 10.162], [10.65, 0.705, 7.761], [4.817, 3.51, 8.038], [5.494, 0.273, 0.245], [1.531, 5.941, 9.772], [8.887, 2.832, 8.401], [8.409, 0.691, 10.341], [3.407, 9.183, 6.864], [0.023, 0.092, 3.773], [8.276, 8.526, 3.169], [2.633, 6.595, 7.114], [7.095, 4.619, 7.299], [5.588, 7.969, 7.454], [1.175, 8.44, 0.264], [0.454, 4.981, 5.238], [4.816, 9.151, 3.172], [4.474, 6.003, 0.573], [0.649, 2.405, 4.882], [10.054, 7.874, 4.915], [10.552, 6.831, 7.256], [7.744, 2.423, 2.954], [6.488, 7.988, 4.872], [0.018, 9.627, 6.432], [5.866, 4.423, 4.657], [4.841, 5.685, 6.621], [5.983, 4.25, 1.685], [10.035, 8.607, 9.13], [8.224, 8.465, 6.745], [6.345, 2.509, 9.531], [2.811, 3.896, 5.516], [8.656, 3.331, 0.441], [7.413, 9.206, 1.22], [3.791, 5.01, 3.043], [3.169, 7.991, 1.988]], "Si": [[5.285, 7.756, 3.877], [1.614, 7.663, 1.614], [6.762, 9.01, 7.355], [0.646, 1.581, 3.494], [4.933, 5.461, 2.02], [10.492, 8.784, 10.643], [1.184, 3.651, 5.78], [7.865, 3.112, 7.146], [5.593, 6.713, 10.462], [5.519, 4.926, 7.846]], "Ti": [[1.377, 6.876, 8.243], [8.164, 7.18, 1.599], [4.128, 4.967, 4.871], [5.478, 0.833, 5.97], [7.698, 3.921, 1.963], [0.504, 9.248, 4.339], [6.468, 9.718, 10.497]]}}, "structure_relaxed_by_dft": {"cubic_cell_side_angstrom": 10.821, "positions_angstrom": {"Al": [[7.415, 4.743, 5.4], [4.172, 7.419, 6.589], [10.443, 2.99, 0.758], [7.949, 2.337, 9.965], [10.687, 2.299, 8.394], [8.242, 7.861, 4.918], [9.888, 8.525, 7.41], [10.248, 6.24, 5.606]], "B": [[3.132, 0.918, 2.337], [7.746, 9.611, 2.494], [2.809, 9.4, 8.093], [0.588, 10.78, 6.957], [3.865, 0.701, 9.015], [9.73, 0.585, 10.534], [5.583, 2.336, 8.344], [1.208, 5.42, 0.155], [4.426, 1.162, 0.408], [2.812, 10.232, 5.864], [3.671, 9.217, 2.435], [7.209, 1.254, 3.442]], "O": [[10.318, 10.343, 0.278], [2.182, 9.479, 4.816], [7.652, 0.04, 2.948], [10.518, 1.775, 10.214], [1.773, 8.616, 8.469], [0.542, 4.25, 0.137], [3.059, 10.38, 2.126], [0.737, 8.26, 2.809], [1.437, 6.096, 1.339], [7.083, 6.592, 0.233], [3.236, 10.332, 8.987], [1.902, 0.201, 6.694], [5.562, 5.848, 9.104], [3.89, 0.255, 5.436], [6.254, 1.317, 4.393], [4.086, 1.632, 1.646], [8.484, 3.352, 5.721], [4.104, 7.06, 4.774], [9.587, 7.705, 0.699], [6.609, 2.072, 7.162], [6.436, 10.243, 6.363], [5.29, 8.313, 10.352], [5.797, 6.705, 2.688], [10.658, 2.341, 2.313], [0.799, 3.357, 7.39], [8.481, 6.083, 5.267], [4.764, 1.119, 8.072], [8.444, 5.523, 2.424], [7.129, 9.631, 8.824], [2.217, 1.556, 3.08], [3.67, 1.479, 10.142], [10.672, 0.702, 7.803], [4.805, 3.485, 8.012], [5.476, 0.279, 0.243], [1.616, 5.941, 9.774], [8.882, 2.803, 8.417], [8.39, 0.697, 10.385], [3.421, 9.158, 6.848], [0.02, 0.124, 3.773], [8.285, 8.514, 3.161], [2.673, 6.581, 7.121], [7.092, 4.593, 7.312], [5.611, 7.958, 7.456], [1.173, 8.436, 0.22], [0.511, 4.996, 5.295], [4.828, 9.15, 3.186], [4.461, 5.995, 0.571], [0.648, 2.414, 4.916], [10.073, 7.858, 4.903], [10.564, 6.854, 7.261], [7.762, 2.417, 2.962], [6.506, 7.958, 4.861], [10.797, 9.666, 6.397], [5.898, 4.418, 4.639], [4.866, 5.678, 6.597], [5.979, 4.233, 1.677], [9.996, 8.664, 9.124], [8.236, 8.465, 6.732], [6.327, 2.488, 9.526], [2.846, 3.856, 5.551], [8.642, 3.344, 0.448], [7.376, 9.175, 1.22], [3.795, 5.002, 3.054], [3.173, 8.028, 1.965]], "Si": [[5.295, 7.745, 3.868], [1.623, 7.688, 1.592], [6.78, 9.01, 7.353], [0.648, 1.617, 3.51], [4.929, 5.448, 2.015], [10.474, 8.788, 10.636], [1.215, 3.642, 5.823], [7.869, 3.083, 7.155], [5.568, 6.711, 10.444], [5.505, 4.905, 7.836]], "Ti": [[1.396, 6.849, 8.234], [8.149, 7.171, 1.58], [4.147, 4.939, 4.87], [5.472, 0.823, 5.95], [7.692, 3.922, 1.982], [0.491, 9.269, 4.314], [6.438, 9.713, 10.495]]}}, "run_times": ["melt and quench on the learned potential PET-MAD-S 1.6 (with VASP's single points, to correct its pressure), 6 runs (98 to 101 atoms): 7,156 to 10,309 s each on 4 vCPUs (AMD EPYC).", "r²SCAN+rVV10 relaxation in VASP, 6 runs (98 to 101 atoms): 314 to 745 s each on 16 vCPUs (AMD EPYC, Intel Xeon).", "r²SCAN response to a field in VASP, 4 runs (98 to 101 atoms): 777 to 1,940 s each on 16 vCPUs (AMD EPYC, Intel Xeon).", "r²SCAN response to a field in VASP (again, by damped steps, as the Born charges had missed their sum rule), 2 runs (101 atoms): 2,060 to 3,697 s each on 16 vCPUs (AMD EPYC).", "r²SCAN+rVV10 force constants in VASP, 4 runs (98 to 101 atoms): 581 to 1,101 s each on 16 vCPUs (AMD EPYC, Intel Xeon).", "r²SCAN+rVV10 elastic constants in VASP, 6 runs (98 to 101 atoms): 704 to 1,762 s each on 16 vCPUs (AMD EPYC, Intel Xeon).", "HSE06 levels in VASP, 4 runs (98 to 101 atoms): 154 to 353 s each on 16 vCPUs (AMD EPYC, Intel Xeon).", "r²SCAN optical spectrum in VASP, 4 runs (98 to 101 atoms): 406 to 895 s each on 16 vCPUs (AMD EPYC, Intel Xeon)."]}